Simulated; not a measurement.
{"formula": "V2Au3", "space_group": "P4/nmm", "property": "altermagnetism and spin splitting", "method": {"name": "r²SCAN", "program": "dft", "known_error": "Its classing of a given order agreed with a second analysis for all 137 antiferromagnets in our tests, so it is as sure as the calculated order and structure."}, "notes": ["These values belong to the calculated collinear order, which may well not be the real one, and another order would have others.", "The values leave out spin–orbit coupling.", "The remaining notes are on the crystal's structure and ground state.", "r²SCAN can give a metal moments that are too large, or that the real one lacks, and can choose the wrong order.", "r²SCAN's large moments on V made several metals' volumes over 5% too large in our tests."], "values": {"is_altermagnet": false, "largest_spin_moment_within_a_sphere_μB": 2.15}, "structure": {"origin_choice": 2, "cell": {"a": 3.374, "c": 14.441}, "sites": [["V", "2c", 0.25, 0.25, 0.0531], ["V", "2c", 0.25, 0.25, 0.6501], ["Au", "2c", 0.25, 0.25, 0.2534], ["Au", "2c", 0.25, 0.25, 0.4468], ["Au", "2c", 0.25, 0.25, 0.856]], "relaxed_in": "r²SCAN", "starting_structure": "a calculated one from the Open Quantum Materials Database"}, "ground_state": {"method": "r²SCAN", "program": "dft", "energy_above_hull_meV_per_atom": 33, "magnetic_order": "antiferromagnetic"}, "notes_on_the_results": {"notes": ["In the calculated order, spins are opposed in all of the V1–V1 pairs at 2.84 Å and in none at 3.37 Å. An element's sites are numbered as they come in the structure. The real crystal's pattern can be another.", "It isn't an altermagnet, since an inversion takes one spin's atoms to the other's, which makes the two spins' bands the same at every k-point. None of the orders that were searched is one."]}}